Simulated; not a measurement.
{"material": "amorphous Al₂O₃", "defect": "Ag in place of Al", "method": "These results are calculated by density functional theory, in the hybrid HSE06 unless a key names another functional. The film is modelled by 6 periodic cells, with no surface, which were chosen from 8 for a low energy and a wide gap. First the learned potential PET-MAD-S 1.6 quenched them from the melt at about 60 K/ps, with springs to keep hot anions from pairing. r²SCAN then aged each by keeping whichever of over 100 local disturbances lowered it, and r²SCAN+rVV10 relaxed it to zero stress. Plain r²SCAN then relaxed its atoms once more. Each site is a random Al atom of a cell. The film only relaxes about the defect, and isn't melted or annealed with it, so an impurity that was there during growth may be bonded otherwise. Our plane-wave PAW DFT code relaxed each charge at fixed volume and spin, first in r²SCAN (500 eV) from distorted starts and from the neighbouring charges' structures, and then in HSE06 (450 eV) from the best of those, at the k-point (¼, ¼, ¼), with Γ too for the band edges. Spin–orbit coupling and zero-point motion are left out. Charged cells have Kumagai and Oba's correction, and vertical levels that of Gake et al., both in our own code, with the film's dielectric constants from perturbation theory in r²SCAN, at Γ in one to three of its cells.", "known_error": "In our tests, mostly on vacancies, H and main-group guests in oxides and nitrides, a site's thermodynamic level in HSE06 moved by 0.05 eV in VASP at the same structures (root mean square), by 0.2 in a cell four times as large, and by 0.2 with 60% more starts, which moved a mean of six sites by 0.1. Most hardly moved, and a few by 1 eV or more. Those starts moved HSE06's vertical levels by 0.4 eV, and formation energies in both HSE06 and r²SCAN by 0.2, apart from two sites in Si₃N₄. Where we compared them, HSE06's gaps of such cells lay from about 1.5 eV under measured ones (SiO₂ and AlN) to about 1 over (Nb₂O₅), so whether a level near an edge is in a real film's gap isn't settled.", "check_against_measurements": "In HSE06, eleven vertical levels in amorphous oxides were 0.9 eV from measured absorption, photoemission and detrapping energies (root mean square), which misses our bar of 0.6, though an absorption also has the attraction that these leave out. The error in a change was 1.2 eV, against 2.1 for predicting none. HSE06's thermodynamic levels in two silicate glasses failed against redox potentials in melts: under 80% of pairs were in order, and changes were worse than predicting none. A melt compensates each charge and these cells don't, and the errors follow the defect's charge, by about 1 eV for each unit.", "definitions": "A level is the Fermi level at which two relaxed charges are equal in energy, whatever barrier lies between them. A vertical level keeps the atoms of its first charge, and has no attraction between electron and hole. Each method's edges are its own highest filled and lowest empty levels of the same cell with nothing added. They can be tail states, and they and the film's own traps can lie on the miscoordinated atoms that a fast quench leaves. U is the level at which a charge gains an electron less that at which it loses one. It is given only at sites where every carrier is on or beside the defect, and the spin on the Ag changes in both steps with no bond between anions made or broken, so its mean needn't be the difference of the mean levels. A carrier counts as spread if under about half of it lies in a sphere of 15 atoms' volume. So small a cell can't hold a shallow, hydrogen-like state. A state with no unpaired electron is spin-restricted. Each method has its own state of each charge, which is the lowest that it found, except that one with a spread carrier has to be 0.7 eV lower to count, and one with a carrier trapped elsewhere 0.5 eV. Charges that weren't tried can be lower, as the film itself can trap further carriers. A bond is any contact within 0.45 Å of the covalent radii's sum that no third atom bridges at over 80°. Formation energies have the Fermi level at the method's own valence edge, and exchange atoms with fcc Ag and fcc Al. They leave out what the glass itself gained, where undoing the defect shows a gain. If the Ag held all the change, its formal valence would be the charge plus 3. An atom's spin or share is that in its Voronoi cell.", "charges_tried": ["+1", "0", "−1", "−2"], "site": "1 of 6", "place_angstrom": [5.03, 4.35, 2.28], "bonds_of_the_Al_that_was_there_in_r2scan": "O at 1.82, O at 1.82, O at 1.83, O at 1.95, O at 1.95 Å", "the_host_cells_atoms_by_number_of_bonds_in_r2scan": {"Al": {"4": 16, "5": 25, "6": 3}, "O": {"3": 57, "4": 9}}, "structure_before_relaxing_made_from_the_r2scan_host": {"lattice_angstrom": [[10.449, 0.259, -0.019], [0.262, 10.756, 0.165], [-0.018, 0.166, 10.526]], "positions_angstrom": {"Al1": [6.58, 10.98, 6.12], "Al2": [1.52, 3.31, 2.31], "Al3": [10.37, 10.93, 10.51], "Al4": [8.77, 9.14, 6.63], "Al5": [0.96, 8.06, 4.69], "Al6": [7.98, 6.15, 5.68], "Al7": [7.41, 5.79, 0.95], "Al8": [1.61, 1.05, 4.25], "Al9": [8.69, 9.91, 3.99], "Al10": [6.87, 8.11, 9.58], "Al11": [3.22, 6.97, 6.41], "Al12": [0.59, 3.12, 9.96], "Al13": [7.49, 10.69, 8.89], "Al14": [1.97, 8.17, 0.34], "Al15": [7.81, 3.78, 6.49], "Al16": [9.69, 1.61, 2.25], "Al17": [3.84, 7.44, 8.91], "Al18": [6.01, 8.2, 6.85], "Al19": [8.77, 5.45, 8.91], "Al20": [4.64, 2.1, 4.0], "Al21": [2.36, 0.94, 8.54], "Al22": [9.95, 7.95, 9.27], "Al23": [9.3, 7.01, 3.03], "Al24": [0.28, 5.63, 0.72], "Al25": [6.92, 1.86, 1.5], "Al26": [3.53, 3.02, 10.41], "Al27": [8.29, 2.46, 8.82], "Al28": [2.07, 0.73, 1.0], "Al29": [0.48, 2.52, 6.94], "Al30": [1.43, 8.69, 7.69], "Al31": [2.34, 6.33, 3.1], "Al32": [4.79, 7.46, 1.51], "Al33": [3.37, 9.71, 3.6], "Al34": [5.03, 2.28, 7.23], "Al35": [3.55, 10.23, 6.75], "Al36": [7.92, 4.07, 3.42], "Al37": [2.69, 4.0, 5.0], "Al38": [4.94, 5.2, 5.42], "Al39": [3.0, 4.25, 7.91], "Al40": [9.11, 1.53, 5.36], "Al41": [6.05, 3.78, 9.64], "Al42": [5.94, 10.16, 3.1], "Al43": [8.3, 9.64, 1.15], "O44": [1.94, 4.58, 3.37], "O45": [7.37, 9.26, 7.85], "O46": [2.87, 2.28, 4.47], "O47": [5.61, 1.81, 5.51], "O48": [8.24, 3.07, 4.85], "O49": [7.26, 5.09, 9.97], "O50": [0.45, 1.38, 5.6], "O51": [5.01, 6.96, 5.99], "O52": [10.07, 8.86, 7.75], "O53": [2.48, 8.13, 3.67], "O54": [6.75, 4.95, 2.36], "O55": [8.8, 0.74, 9.12], "O56": [8.7, 5.3, 7.07], "O57": [3.09, 5.77, 5.11], "O58": [8.58, 5.74, 4.06], "O59": [0.42, 1.44, 0.49], "O60": [3.13, 1.2, 10.1], "O61": [4.38, 0.35, 3.52], "O62": [6.9, 3.4, 7.97], "O63": [2.2, 10.81, 2.81], "O64": [1.96, 10.34, 7.85], "O65": [0.55, 2.14, 3.14], "O66": [9.4, 3.76, 9.33], "O67": [7.03, 10.84, 1.94], "O68": [7.63, 7.79, 6.01], "O69": [8.44, 10.92, 6.26], "O70": [6.68, 4.94, 5.61], "O71": [0.93, 1.95, 8.52], "O72": [2.21, 3.86, 9.5], "O73": [0.57, 3.97, 1.0], "O74": [9.1, 6.2, 1.45], "O75": [1.55, 7.63, 6.25], "O76": [3.39, 8.48, 7.52], "O77": [3.28, 6.01, 8.01], "O78": [5.64, 2.51, 2.51], "O79": [9.16, 0.23, 1.28], "O80": [1.66, 3.81, 6.61], "O81": [7.11, 9.7, 10.31], "O82": [8.29, 7.22, 9.16], "O83": [4.59, 4.06, 4.02], "O84": [6.38, 7.2, 0.72], "O85": [4.09, 6.06, 2.31], "O86": [1.51, 6.75, 1.33], "O87": [4.86, 3.98, 0.5], "O88": [5.26, 9.76, 6.36], "O89": [4.51, 3.19, 8.81], "O90": [9.11, 2.58, 7.05], "O91": [0.46, 6.75, 3.66], "O92": [5.56, 7.6, 8.55], "O93": [9.7, 9.16, 10.57], "O94": [8.35, 2.8, 2.16], "O95": [4.81, 8.87, 2.59], "O96": [3.57, 1.15, 7.28], "O97": [8.56, 8.64, 2.68], "O98": [4.19, 3.9, 6.51], "O99": [6.98, 2.36, 10.28], "O100": [3.71, 7.99, 10.61], "O101": [1.62, 10.07, 10.91], "O102": [6.21, 0.95, 7.76], "O103": [2.65, 10.26, 5.2], "O104": [9.19, 0.72, 3.74], "O105": [2.79, 2.45, 1.48], "O106": [7.01, 10.05, 4.48], "O107": [9.82, 9.03, 5.05], "O108": [10.35, 6.18, 9.54], "O109": [1.44, 7.9, 9.27], "Ag110": [5.03, 4.35, 2.28]}}, "gap_in_hse06_ev": 5.67, "gap_in_r2scan_ev": 4.57, "levels": [{"charges": "+1/0", "above_valence_edge_in_hse06_ev": 0.49, "below_conduction_edge_in_hse06_ev": 5.18, "above_valence_edge_in_r2scan_ev": 0.02}, {"charges": "0/−1", "above_valence_edge_in_hse06_ev": 2.36, "below_conduction_edge_in_hse06_ev": 3.31, "above_valence_edge_in_r2scan_ev": 1.72}, {"charges": "−1/−2", "above_valence_edge_in_hse06_ev": 2.36, "below_conduction_edge_in_hse06_ev": 3.31, "above_valence_edge_in_r2scan_ev": 1.74}, {"charges": "0/−2", "above_valence_edge_in_hse06_ev": 2.36, "below_conduction_edge_in_hse06_ev": 3.31, "above_valence_edge_in_r2scan_ev": 1.73}], "vertical_levels": [{"from_charge": "+1", "to_charge": "0", "above_valence_edge_in_hse06_ev": 1.53, "below_conduction_edge_in_hse06_ev": 4.14}, {"from_charge": "0", "to_charge": "+1", "above_valence_edge_in_hse06_ev": -0.34, "below_conduction_edge_in_hse06_ev": 6.02, "notes_on_hse06": ["Here it lies within the valence band."]}, {"from_charge": "0", "to_charge": "−1", "above_valence_edge_in_hse06_ev": 3.92, "below_conduction_edge_in_hse06_ev": 1.76}, {"from_charge": "−1", "to_charge": "−2", "above_valence_edge_in_hse06_ev": 3.48, "below_conduction_edge_in_hse06_ev": 2.19}, {"from_charge": "−2", "to_charge": "−1", "above_valence_edge_in_hse06_ev": 1.33, "below_conduction_edge_in_hse06_ev": 4.34}], "u_by_charge_in_hse06_ev": {"0": 1.87, "−1": 0.0}, "states_in_hse06": [{"charge": "+1", "unpaired_electrons": 1, "carriers": "on or beside the defect", "lowest_of_the_charges_tried_at_fermi_levels": "below 0.49 eV", "formation_energy_in_r2scan_ev": 8.62, "correction_included_in_hse06_ev": 0.38, "bonds_of_the_added_Ag": "O at 1.93, O at 1.95, O at 1.98, O at 2.05, O at 2.18 Å", "atoms_with_most_spin": [{"atom": "O54", "spin": 0.47, "from_the_added_atom_angstrom": 2.2, "bonds": "Al at 1.81, Al at 1.82, Ag at 2.18 Å"}, {"atom": "Ag110", "spin": 0.25}], "other_minima": [{"uncorrected_energy_over_this_in_hse06_ev": 0.67, "unpaired_electrons": 3, "carriers": "some trapped elsewhere in the film"}, {"uncorrected_energy_over_this_in_hse06_ev": 1.17, "unpaired_electrons": 3}], "unpaired_electrons_tried_in_either_method": [1, 3], "starts": {"HSE06": 6, "r²SCAN": 22}, "largest_force_ev_per_angstrom": 0.015, "relaxed_positions_of_atoms_that_moved_over_0.15_angstrom": {"O83": [4.66, 4.0, 4.15], "O87": [4.83, 4.04, 0.31], "Ag110": [4.82, 4.27, 2.24]}}, {"charge": "0", "unpaired_electrons": 0, "carriers": "on or beside the defect", "lowest_of_the_charges_tried_at_fermi_levels": "above 0.49 eV and below 2.36 eV", "formation_energy_in_r2scan_ev": 8.64, "bonds_of_the_added_Ag": "O at 1.94, O at 1.96, O at 2.01, O at 2.06, O at 2.33 Å", "other_minima": [{"uncorrected_energy_over_this_in_hse06_ev": 0.9, "unpaired_electrons": 2}], "unpaired_electrons_tried_in_either_method": [0, 2], "starts": {"HSE06": 2, "r²SCAN": 16}, "largest_force_ev_per_angstrom": 0.017, "relaxed_positions_of_atoms_that_moved_over_0.15_angstrom": {"O54": [6.95, 4.98, 2.4], "O78": [5.52, 2.42, 2.47], "O83": [4.61, 4.0, 4.17], "O85": [3.97, 6.17, 2.33], "O87": [4.79, 4.04, 0.31], "Ag110": [4.74, 4.26, 2.26]}}, {"charge": "−1", "unpaired_electrons": 1, "carriers": "on or beside the defect", "formation_energy_in_r2scan_ev": 10.37, "correction_included_in_hse06_ev": 0.02, "bonds_of_the_added_Ag": "O at 2.05, O at 2.10, O at 2.17, O at 2.37 Å", "atoms_with_most_spin": [{"atom": "Ag110", "spin": 0.49}, {"atom": "O54", "spin": 0.22, "from_the_added_atom_angstrom": 2.2, "bonds": "Al at 1.75, Al at 1.80, Ag at 2.17 Å"}, {"atom": "O85", "spin": 0.12, "from_the_added_atom_angstrom": 2.0, "bonds": "Al at 1.75, Al at 1.84, Ag at 2.05 Å"}], "unpaired_electrons_tried_in_either_method": [1], "starts": {"HSE06": 2, "r²SCAN": 13}, "largest_force_ev_per_angstrom": 0.039, "relaxed_positions_of_atoms_that_moved_over_0.15_angstrom": {"Al13": [7.49, 10.84, 9.06], "Al25": [6.78, 1.84, 1.38], "Al26": [3.72, 2.73, 10.37], "Al27": [8.59, 2.37, 8.71], "Al29": [0.59, 2.51, 6.83], "Al31": [2.24, 6.44, 3.03], "Al36": [7.39, 3.5, 3.33], "Al41": [6.34, 3.45, 9.6], "O45": [7.41, 9.34, 8.01], "O49": [7.29, 4.92, 10.07], "O55": [9.0, 0.63, 8.96], "O58": [8.51, 6.07, 4.2], "O60": [3.15, 1.02, 10.08], "O62": [7.15, 3.33, 7.99], "O68": [7.58, 7.86, 6.18], "O72": [2.43, 3.76, 9.49], "O78": [6.11, 2.31, 3.04], "O83": [4.54, 3.99, 4.23], "O85": [3.96, 6.37, 2.39], "O87": [5.37, 2.97, 0.69], "O89": [4.76, 2.99, 8.92], "O90": [9.25, 2.61, 6.96], "O94": [8.3, 2.72, 1.97], "O98": [4.27, 3.9, 6.74], "O99": [7.25, 1.96, 10.1], "Ag110": [4.72, 4.53, 1.94]}}, {"charge": "−2", "unpaired_electrons": 0, "carriers": "on or beside the defect", "lowest_of_the_charges_tried_at_fermi_levels": "above 2.36 eV", "formation_energy_in_r2scan_ev": 12.11, "correction_included_in_hse06_ev": 0.52, "bonds_of_the_added_Ag": "O at 2.13, O at 2.21, O at 2.41, O at 2.41 Å", "unpaired_electrons_tried_in_either_method": [0, 2], "starts": {"HSE06": 1, "r²SCAN": 18}, "largest_force_ev_per_angstrom": 0.016, "relaxed_positions_of_atoms_that_moved_over_0.15_angstrom": {"Al6": [7.94, 6.25, 5.8], "Al13": [7.47, 10.87, 9.08], "Al25": [6.76, 1.81, 1.35], "Al26": [3.71, 2.74, 10.38], "Al27": [8.59, 2.36, 8.68], "Al29": [0.6, 2.53, 6.83], "Al31": [2.24, 6.46, 3.02], "Al36": [7.39, 3.48, 3.29], "Al41": [6.31, 3.42, 9.59], "O45": [7.41, 9.38, 8.01], "O49": [7.27, 4.9, 10.07], "O54": [6.91, 4.93, 2.49], "O55": [9.01, 0.62, 8.94], "O58": [8.61, 6.12, 4.29], "O60": [3.15, 1.03, 10.06], "O62": [7.14, 3.31, 7.97], "O68": [7.58, 7.88, 6.19], "O70": [6.69, 4.99, 5.76], "O72": [2.39, 3.75, 9.51], "O78": [6.11, 2.27, 3.02], "O83": [4.55, 3.99, 4.2], "O85": [3.9, 6.44, 2.37], "O87": [5.39, 2.84, 0.62], "O89": [4.68, 3.1, 8.87], "O90": [9.25, 2.63, 6.95], "O94": [8.29, 2.66, 1.92], "O98": [4.28, 3.91, 6.67], "O99": [7.25, 1.91, 10.03], "Ag110": [4.62, 4.5, 1.85]}}]}